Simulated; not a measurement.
{"formula": "ZrNiSn", "space_group": "F-43m", "property": "electronic permittivity and Born charges", "method": {"name": "HSE06 perturbation theory, with the ions held, on the structure from r²SCAN", "program": "dft", "known_error": "In our tests of HSE06 on 19 crystals without moments, the electronic permittivity was typically 2% from the measured one, and at worst 35% too low."}, "notes": ["The indices and the reflectance, at normal incidence, hold well below the gap and above the vibrations, and the polarisability is by Clausius and Mossotti's relation.", "The structure's stability wasn't tested in HSE06.", "The values leave out spin–orbit coupling.", "The remaining notes are on the crystal's structure and ground state.", "In an intermetallic compound, boride, carbide or silicide of a transition metal, the gap in r²SCAN can be too wide as well as too narrow."], "caution": "Some of these results are doubtful; see the notes after them.", "structure": {"cell": {"a": 6.114}, "sites": [["Zr", "4a", 0, 0, 0], ["Ni", "4c", 0.25, 0.25, 0.25], ["Sn", "4b", 0.5, 0.5, 0.5]], "relaxed_in": "r²SCAN", "starting_structure": "a calculated one from the Materials Project"}, "values": {"electronic_permittivity": 18.8, "refractive_index": 4.34, "principal_refractive_indices": [4.34, 4.34, 4.34], "birefringence": 0.0, "reflectance_below_the_gap": 0.391, "electronic_polarisability_Å3_per_formula_unit": 11.7, "electronic_permittivity_tensor": [[18.8, 0, 0], [0, 18.8, 0], [0, 0, 18.8]], "born_charges_e": [{"site": "Zr", "mean": 2.8}, {"site": "Ni", "mean": -3.51}, {"site": "Sn", "mean": 0.71}]}, "ground_state": {"method": "r²SCAN", "program": "dft", "energy_above_hull_meV_per_atom": 0, "magnetic_order": "none"}, "notes_on_the_results": {"notes": ["Where the gap without exact exchange is narrow or closed, as it is here, HSE06's electronic permittivity can be far off.", "The remaining notes are on the crystal's structure and ground state.", "Learned potentials relaxed some other structures of this formula and put them higher, and DFT didn't calculate them, so one may still be lower."]}, "run_times": {"this_property": ["HSE06 single point (3 atoms, 5×5×5 k-mesh): 7 s on 16 vCPUs (AMD EPYC).", "HSE06 DFPT permittivity and Born charges with their ground state (3 atoms, 5×5×5 k-mesh, 6×6×6 k-mesh for the field's response in a reduced basis, 10×10×10 k-mesh for the sum of the electric susceptibility, 3×3×3 k-mesh for the exact exchange in that response): 71 s on 16 vCPUs (AMD EPYC).", "Together these used 21 vCPU-minutes."]}}